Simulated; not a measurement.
{"formula": "LiTlO2", "space_group": "I4_1/amd", "property": "elastic stiffness", "method": {"name": "r²SCAN, from the stresses under strains of about 1% with the atoms relaxed, at 0 K", "program": "dft", "known_error": "In our tests of r²SCAN on semiconductors and insulators without moments, the bulk modulus was typically 6% from the measured one (167 crystals), and the shear modulus 4%, mostly too high (57)."}, "notes": ["The constants are the independent ones, in Voigt's notation, with x along a and y in the plane of a and b.", "The first three moduli are a polycrystal's, as Hill's means of Reuss's and Voigt's bounds, and they give the sound speeds and the Debye temperature. The hydrostatic bulk modulus is a single crystal's, in the limit of zero pressure. The minimum conductivity is Cahill's estimate of what vibrations alone would carry in the same solid fully disordered, at high temperature, and isn't the crystal's.", "An elastically stable crystal can still have unstable vibrations.", "The values leave out spin–orbit coupling.", "The remaining notes are on the crystal's structure and ground state.", "A real form can lie above another if it is made at high pressure or temperature. DFT can also misrank two forms, as r²SCAN puts rutile above anatase, and hcp Co above bcc."], "values": {"bulk_modulus_GPa": 86.3, "shear_modulus_GPa": 39.0, "young_modulus_GPa": 102, "poisson_ratio": 0.3, "elastically_stable": true, "elastic_constants_GPa": {"C11": 136, "C12": 83.2, "C13": 68.5, "C33": 91.8, "C44": 54.8, "C66": 56.6}, "density_g_per_cm3": 8.46, "hydrostatic_bulk_modulus_GPa": 83.4, "bulk_modulus_bounds_GPa": [83.4, 89.3], "shear_modulus_bounds_GPa": [35.2, 42.8], "universal_anisotropy_index": 1.2, "bulk_over_shear_modulus": 2.21, "young_moduli_along_x_y_z_GPa": [72.5, 72.5, 48.9], "linear_compressibilities_along_x_y_z_per_TPa": [2.17, 2.17, 7.65], "longitudinal_sound_speed_km_per_s": 4.04, "transverse_sound_speed_km_per_s": 2.15, "mean_sound_speed_km_per_s": 2.4, "debye_temperature_K": 312, "minimum_lattice_thermal_conductivity_W_per_m_K": 0.89}, "structure": {"origin_choice": 2, "cell": {"a": 4.566, "c": 9.166}, "sites": [["Li", "4a", 0, 0.75, 0.125], ["Tl", "4b", 0, 0.25, 0.375], ["O", "8e", 0, 0.25, 0.1301]], "relaxed_in": "r²SCAN", "starting_structure": "a calculated one from the Materials Project"}, "ground_state": {"method": "r²SCAN", "program": "dft", "energy_above_hull_meV_per_atom": 41, "magnetic_order": "none"}, "notes_on_the_results": {"notes": ["The remaining notes are on the crystal's structure and ground state.", "The crystal lies 41 meV per atom above another structure of this formula, one from our own calculations in space group P4/nmm.", "At its size, the gap in r²SCAN is typically 20 to 40% too narrow, by our tests, and can be under half the real one."]}, "run_times": {"this_property": ["r²SCAN relaxation in a fixed cell for the elastic constants, 5 runs (8 atoms, 600 k-points): from 6 s (1 step) to 18 s (5 steps) on 16 vCPUs (AMD EPYC), summing to 57 s.", "r²SCAN single point for the elastic constants (8 atoms, 600 k-points): 10 s on 4 vCPUs (AMD EPYC).", "Together these used 16 vCPU-minutes."]}}